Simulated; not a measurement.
{"reaction": "GaMe2(nPr) → GaHMe2 + propene", "what": "β-Hydride elimination from nPr in dimethyl(propyl)gallium, in the gas", "ligands": {"Me": "methyl", "nPr": "propyl"}, "about": "Each species is calculated as one uncharged molecule in vacuum, in its lowest form found, whatever its form in a real solid, liquid or vapour. Molecules are chosen to fill series, and some have never been made.", "series": ["β-Hydride elimination from nPr in MMe2(nPr), in the gas", "β-Hydride elimination from X in GaMe2X, in the gas", "β-Hydride elimination from nPr in Ga(nPr)Z2, in the gas"], "method": {"program": "The DFT code, in Gaussian basis sets, with all electrons and scalar relativity (X2C).", "structures": "Shapes, conformers and spins were searched with the learned potential OrbMol-v2. The lowest few of each spin were then relaxed in PBE0-D3(BJ), which also gave the harmonic vibrations. That used x2c-TZVPPall on C and H, and the energies' basis on other atoms.", "energies": "Single points on those structures, each with a search for lower electronic states, in x2c-TZVPPall (quadruple zeta from K on) with added diffuse functions, and with no counterpoise correction. Open shells are unrestricted, and so is a singlet where that lowers it. Each species has the spin that is lowest in ωB97M-V, which is the main method. ωB97M(2) is a double hybrid.", "CCSD(T)": "On restricted Hartree–Fock orbitals, in x2c-TZVPPall, plus MP2's change on going to x2c-QZVPPall with added diffuse functions. Hf to Hg instead have cc-pwCVTZ-PP and cc-pwCVQZ-PP, with core potentials. The valence is correlated, with any shells just under it, and the rest is frozen. It isn't extrapolated to a complete basis.", "thermal_terms": "An ideal gas at 1 bar, of rigid rotors with PBE0-D3(BJ)'s unscaled harmonic vibrations. The entropy of modes under about 100 cm⁻¹ is damped by Grimme's formula. Only one conformer counts, so entropies and free energies of floppy molecules are rough. All the methods share these terms, and the spin–orbit shift.", "charges_and_bond_orders": "Intrinsic charges and spin populations come from the DFT code's own form of intrinsic atomic orbitals, and bond orders are Wiberg–Mayer indices in similar orbitals.", "spin_orbit_coupling": "Only degenerate radicals' first-order lowering is counted, from their PBE0 orbitals, or for a free atom from the DFT code's built-in PBE atom."}, "check_against_measurements": "This kind of step is unchecked, as the check had no such case. On 16 measured enthalpies of reductive elimination (of H2, CH4, SiH4 or a halogen, mostly from groups 13 and 14), ωB97M-V is off by a mean of 11 kJ/mol (3.7%), and passes the marks that were set beforehand.", "check_of_the_search": "Of 139 random reactions that were searched again, with 2.5 times the effort and other random starts, 0 of 263 species and 2 of 32 saddles came out over 4 kJ/mol lower. The largest fall in a barrier was 41 kJ/mol (13%). The reaction enthalpies moved by a mean of 0.1 kJ/mol (0.04%). That leaves out 1 whose repeat hadn't ended.", "products_less_reactants": {"enthalpy_at_298_K_kJ_per_mol": {"ωB97M-V": 101.5, "PBE0-D3(BJ)": 112.2, "r²SCAN-D4": 103.9, "ωB97M(2)": 104.0, "CCSD(T)": 102.7}, "agreement": "The 5 values agree on its sign. They span 11 kJ/mol, or 11% of ωB97M-V's.", "its_parts_kJ_per_mol": {"ωB97M-V electronic energy": 118.0, "spin–orbit shift": 0.0, "PBE0-D3(BJ) zero-point energy": -18.0, "heating to 298 K": 1.4}, "PBE0-D3(BJ)_entropy_at_298_K_J_per_mol_K": 156, "ωB97M-V_Gibbs_energy_at_1_bar_kJ_per_mol": {"298 K": 55, "500 K": 22, "700 K": -11}, "D3(BJ)_dispersion's_part_of_PBE0's_value_kJ_per_mol": 11.2}, "barrier": {"path": "One step, in the reactant's spin, in which a hydrogen moves from the ligand's β carbon to the centre, through a four-membered ring. No other mechanism was searched, and one may be faster.", "search": "It's the lowest found in 16 tries with the learned potential OrbMol-v2, refined in PBE0-D3(BJ). Only the potential's own saddle, which lies close by, was followed downhill to both sides.", "check_against_measurements": "A check on 9 measured activation energies (of β-hydride elimination from alkyls of B, Al and Ga, and of the decay of SiH4, Si2H6 and GeH4) missed its marks, as only 5 gave a saddle in PBE0. With ωB97M-V added for such saddles, 9 of the same cases give one, and ωB97M-V is off by a mean of 10 kJ/mol (6.3%), and most on Si2H6, whose saddle lies under its products. Its changes between like molecules are 83% off, and too few are clear for a verdict.", "from_the_separate_reactants_to_the_saddle_without_tunnelling": {"enthalpy_at_298_K_kJ_per_mol": {"ωB97M-V": 137.9, "PBE0-D3(BJ)": 131.8, "r²SCAN-D4": 118.4, "ωB97M(2)": 137.8, "CCSD(T)": 136.2}, "agreement": "The 5 values agree on its sign. They span 19 kJ/mol, or 14% of ωB97M-V's.", "its_parts_kJ_per_mol": {"ωB97M-V electronic energy": 150.4, "spin–orbit shift": 0.0, "PBE0-D3(BJ) zero-point energy": -10.2, "heating to 298 K": -2.4}, "PBE0-D3(BJ)_entropy_at_298_K_J_per_mol_K": -23, "ωB97M-V_Gibbs_energy_at_1_bar_kJ_per_mol": {"298 K": 145, "500 K": 147, "700 K": 149}, "D3(BJ)_dispersion's_part_of_PBE0's_value_kJ_per_mol": -1.9}, "saddle_in_PBE0-D3(BJ)": {"imaginary_wavenumber_cm⁻¹": 707, "breaking": [{"bond": "C–H", "length_Å": 1.696, "order": 0.28}, {"bond": "Ga–C", "length_Å": 2.156, "order": 0.5}], "forming": [{"bond": "Ga–H", "length_Å": 1.672, "order": 0.55}], "moving_hydrogen's_intrinsic_charge_e": -0.11, "centre's_intrinsic_charge_e": 0.72, "atoms_Å": "Ga 0.000 0.000 0.000; C -1.685 -0.971 -0.252; H -1.493 -1.986 -0.606; H -2.315 -0.468 -0.986; H -2.235 -1.034 0.688; C 0.395 1.800 0.672; H -0.090 2.555 0.052; H 1.468 1.996 0.667; H 0.032 1.912 1.695; C 3.170 -0.551 -0.640; C 1.893 -1.275 -0.352; C 1.381 -1.354 0.954; H 4.004 -1.193 -0.343; H 3.239 0.368 -0.058; H 3.277 -0.305 -1.696; H 1.650 -2.086 -1.031; H 0.953 -0.272 -1.346; H 0.812 -2.225 1.249; H 1.884 -0.805 1.741"}}, "rates": {"method": "Transition-state theory for this one path, with no tunnelling or recrossing. It's capped where the step or its reverse would outrun the collisions of hard spheres 5 Å across. It's the forward rate alone, in the high-pressure limit, so a small molecule at a reactor's pressure can be far slower, and a surface far faster. The rates aren't checked against measurements, and an error of 10 kJ/mol changes one 8-fold at 300 °C. The methods share their entropies, whose error can be tenfold too, and isn't in the spread.", "200 °C": {"log10_of_the_rate_per_s": {"ωB97M-V": -3.2, "PBE0-D3(BJ)": -2.6, "r²SCAN-D4": -1.1, "ωB97M(2)": -3.2, "CCSD(T)": -3.1}, "spread_across_methods_in_powers_of_ten": 2.2, "in_ωB97M-V": {"set_by": "the saddle", "ΔH_kJ_per_mol": 137, "log10_of_the_prefactor_of_exp(−ΔH/RT)_per_s": 11.9}}, "300 °C": {"log10_of_the_rate_per_s": {"ωB97M-V": -0.4, "PBE0-D3(BJ)": 0.1, "r²SCAN-D4": 1.4, "ωB97M(2)": -0.4, "CCSD(T)": -0.3}, "spread_across_methods_in_powers_of_ten": 1.8, "in_ωB97M-V": {"set_by": "the saddle", "ΔH_kJ_per_mol": 137, "log10_of_the_prefactor_of_exp(−ΔH/RT)_per_s": 12.1}}, "400 °C": {"log10_of_the_rate_per_s": {"ωB97M-V": 1.6, "PBE0-D3(BJ)": 2.1, "r²SCAN-D4": 3.1, "ωB97M(2)": 1.6, "CCSD(T)": 1.7}, "spread_across_methods_in_powers_of_ten": 1.5, "in_ωB97M-V": {"set_by": "the saddle", "ΔH_kJ_per_mol": 137, "log10_of_the_prefactor_of_exp(−ΔH/RT)_per_s": 12.2}}}, "species": [{"species": "GaMe2(nPr)", "name": "dimethyl(propyl)gallium", "formula": "C5H13Ga", "spin": "singlet", "starts_relaxed": {"by the learned potential": 32, "by DFT, until clearly higher": 3}, "in_PBE0-D3(BJ)": {"bonds_to_the_centre": [{"ligand": "Me", "count": 2, "distances_Å": {"Ga–C": 1.964}, "bond_order": 0.88, "relaxed_force_constant_N_per_m": 227, "ligand's_intrinsic_charge_e": -0.31}, {"ligand": "nPr", "count": 1, "distances_Å": {"Ga–C": 1.973}, "bond_order": 0.86, "relaxed_force_constant_N_per_m": 217, "ligand's_intrinsic_charge_e": -0.29}], "angles_degrees": {"C–Ga–C": [119, 121]}, "centre's_charge_e": {"intrinsic": 0.92, "Bader": 1.31}, "dipole_moment_D": 0.2, "highest_filled_level_eV": -6.99, "orbital_gap_eV": 6.48, "zero_point_energy_kJ_per_mol": 430.8, "entropy_at_298_K_J_per_mol_K": 431, "strongest_harmonic_infrared_bands_[cm⁻¹,km/mol]": [[566, 44], [776, 66], [3028, 60], [3097, 61], [3116, 56]], "atoms_Å": "Ga 0.000 0.000 0.000; C -1.587 -0.484 1.050; H -1.652 -1.554 1.250; H -2.498 -0.170 0.534; H -1.570 0.043 2.008; C 0.221 1.873 -0.560; H -0.608 2.170 -1.209; H 1.155 2.046 -1.096; H 0.194 2.537 0.308; C 3.376 -0.141 0.304; C 2.700 -0.815 -0.878; C 1.325 -1.365 -0.524; H 3.489 -0.838 1.139; H 2.787 0.710 0.663; H 4.369 0.236 0.048; H 3.349 -1.615 -1.250; H 2.612 -0.096 -1.699; H 0.895 -1.908 -1.376; H 1.403 -2.106 0.280"}}, {"species": "GaHMe2", "name": "hydridodimethylgallium", "formula": "C2H7Ga", "spin": "singlet", "starts_relaxed": {"by the learned potential": 16, "by DFT, until clearly higher": 1}, "in_PBE0-D3(BJ)": {"bonds_to_the_centre": [{"ligand": "H", "count": 1, "distances_Å": {"Ga–H": 1.565}, "bond_order": 0.92, "relaxed_force_constant_N_per_m": 216, "ligand's_intrinsic_charge_e": -0.18}, {"ligand": "Me", "count": 2, "distances_Å": {"Ga–C": 1.959}, "bond_order": 0.9, "relaxed_force_constant_N_per_m": 232, "ligand's_intrinsic_charge_e": -0.31}], "angles_degrees": {"C–Ga–C": [121], "C–Ga–H": [119, 121]}, "centre's_charge_e": {"intrinsic": 0.8, "Bader": 1.27}, "dipole_moment_D": 0.6, "highest_filled_level_eV": -7.66, "orbital_gap_eV": 6.71, "zero_point_energy_kJ_per_mol": 203.4, "entropy_at_298_K_J_per_mol_K": 322, "strongest_harmonic_infrared_bands_[cm⁻¹,km/mol]": [[562, 59], [742, 66], [774, 87], [785, 68], [1936, 252]], "atoms_Å": "Ga 0.000 0.000 0.000; H -0.728 -0.701 -1.194; C -0.980 1.199 1.199; H -0.917 0.829 2.226; H -0.518 2.190 1.194; H -2.031 1.305 0.932; C 1.911 -0.339 0.271; H 2.302 0.150 1.163; H 2.475 0.019 -0.595; H 2.100 -1.412 0.346"}}, {"species": "propene", "name": "propene", "formula": "C3H6", "smiles": "C=CC", "spin": "singlet"}], "run_times": ["search over shapes, conformers and spins, with the learned potential OrbMol-v2, 3 runs (9 to 19 atoms): 18 to 82 s each on 4 vCPUs (AMD EPYC, Intel Xeon).", "PBE0-D3(BJ) relaxations and vibrations, in the DFT code (19 atoms): 178 s on 8 vCPUs (AMD EPYC).", "single points in four functionals, with PBE0's charges and bond orders, in the DFT code, 2 runs (19 atoms): 101 to 152 s each on 8 vCPUs (AMD EPYC).", "PBE0-D3(BJ) relaxations and vibrations, in the DFT code, 2 runs (9 to 10 atoms): 12 to 68 s each on 4 vCPUs (AMD EPYC).", "single points in four functionals, with PBE0's charges and bond orders, in the DFT code, 2 runs (9 to 10 atoms): 27 to 46 s each on 4 vCPUs (AMD EPYC).", "CCSD(T) in a triple-zeta basis, and MP2 in a quadruple-zeta one, in the DFT code, 2 runs (19 atoms): 230 to 249 s each on 16 vCPUs (AMD EPYC, Intel Xeon).", "CCSD(T) in a triple-zeta basis, and MP2 in a quadruple-zeta one, in the DFT code, 2 runs (9 to 10 atoms): 7 to 27 s each on 8 vCPUs (AMD EPYC).", "search for the saddle point, with the learned potential OrbMol-v2 (19 atoms): 211 s on 4 vCPUs (AMD EPYC).", "PBE0-D3(BJ) saddle search and vibrations, in the DFT code (19 atoms): 110 s on 8 vCPUs (AMD EPYC)."]}